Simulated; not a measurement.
{"formula": "RbNa2AgBr4", "space_group": "Cmcm", "property": "Bader charges", "method": {"name": "r²SCAN+rVV10, with Bader's analysis of the density", "program": "our DFT code", "known_error": "In our tests on over 100 crystals, our DFT code's and VASP's mean charges of an element differed by 0.01 e in the median, and by about 0.3 e at most, in perchlorates, where our DFT code's match a calculation with all the electrons."}, "notes": ["Sites are numbered by element in the order of the structure's list, and are given only where an element's atoms differ by 0.05 e or more.", "A Bader charge is not an oxidation state: in a salt it's usually smaller, and in an alloy it also counts how the atoms share the space.", "Our own script averages the atoms' charges, and gives any maximum of the density on a bond between two like atoms of a non-metal or metalloid to those atoms.", "The remaining notes are on the crystal's structure and ground state.", "r²SCAN+rVV10 puts Cu's and Ag's filled d levels too high, so such a compound's gap is typically 1 to 2 eV too narrow, and can close."], "values": {"mean_charges_e": {"Rb": 0.84, "Na": 0.88, "Ag": 0.41, "Br": -0.75}, "charges_of_unlike_sites_e": {"Br1": -0.87, "Br2": -0.66, "Br3": -0.75}, "mean_basin_volumes_Å3": {"Rb": 28.2, "Na": 9.9, "Ag": 22.6, "Br": 41.4}}, "structure": {"cell": {"a": 4.37, "b": 14.642, "c": 14.771}, "sites": [["Rb", "4c", 0, 0.1282, 0.25], ["Na", "8f", 0, 0.3759, 0.0528], ["Ag", "4c", 0, 0.8512, 0.25], ["Br", "4a", 0, 0, 0], ["Br", "4c", 0, 0.4544, 0.25], ["Br", "8f", 0, 0.2599, 0.6083]], "relaxed_in": "r²SCAN+rVV10", "starting_structure": "a calculated one from the Alexandria database"}, "ground_state": {"method": "r²SCAN+rVV10", "program": "our DFT code", "energy_above_hull_meV_per_atom": 35, "magnetic_order": "none"}, "run_times": {"this_property": ["Our DFT code, r²SCAN+rVV10 single point with Bader charges (16 atoms, 80 k-points): 17 s on 16 vCPUs (Intel Xeon)."]}}